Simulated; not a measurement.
{"formula": "BiPt2Se3", "space_group": "P-3m1", "property": "optical response and colour of a metal", "method": {"name": "r²SCAN+rVV10", "program": "dft", "known_error": "In our tests on 21 metals, its reflectance near 633 nm missed the measured one by 4 percentage points in the median, but by 19 to 28 in copper, TiN and AuAl₂, and in an earlier test by 38 in VN."}, "notes": ["The spectrum is that of independent particles, without local fields or spin–orbit coupling. The free electrons' damping isn't calculated, but taken as 0.1 eV. The transitions between bands are smeared by 0.1 eV, and their lifetimes, which would smooth peaks and dips, are left out.", "A reflectance is a flat surface's at normal incidence, and the colour is that of its mirror reflection in daylight. They and ε are means over polarisations. The film is free-standing and has that mean ε, and the sunlight is AM1.5G. The sphere is far smaller than the wavelength, and a value for a range is a mean over photon energy.", "The lowest plasmon is taken as the first energy at which ε₁ rises through zero with an ε₂ under 2, or under 5 if that zero is sharp. The strongest peak of energy loss can lie far higher. Over 8 eV ε₁ often grazes zero, so the plasmon can be many eV wide, and another zero could have counted. Its energy hasn't been tested against measurement."], "values": {"unscreened_plasma_energy_of_free_electrons_eV": 4.58, "least_unscreened_plasma_energy_over_polarisations_eV": 4.38, "polarisation_of_plasmon_and_onset": "none, as they are those of the mean ε", "lowest_plasmon_eV": 19.73, "interband_onset_eV": null, "reflectance_percent": {"450 nm": 49, "550 nm": 54, "633 nm": 52, "650 nm": 52}, "permittivity_at_633_nm": {"ε1": -1.1, "ε2": 17}, "interband_ε2": {"0.5 eV": 95, "0.75 eV": 48, "1 eV": 30, "1.25 eV": 18, "1.5 eV": 16, "2 eV": 17, "3 eV": 13, "5 eV": 6.9}, "plasmonic_quality_−ε1/ε2_at_633_nm": 0.06, "colour_CIELAB": {"L*": 78, "a*": -1, "b*": 4, "C*": 4}, "sunlight_absorbed_by_an_opaque_piece_percent": 38, "daylight_through_a_10_nm_film_percent": 28, "width_of_hyperbolic_range_eV": 0.0, "absorption_of_a_small_sphere_in_water_um2_per_um3": {"400 to 700 nm": 19, "700 to 1350 nm": 6.7}, "mean_interband_ε2_from_800_to_2500_nm": 35}, "structure": {"cell": {"a": 7.678, "c": 5.176}, "sites": [["Bi", "2d", "1/3", "2/3", 0.3371], ["Pt", "1a", 0, 0, 0], ["Pt", "3e", 0.5, 0, 0], ["Se", "6i", 0.172, 0.828, 0.7654]], "relaxed_in": "r²SCAN+rVV10", "starting_structure": "a guess, made by putting other elements into a known structure and scaling its cell"}, "ground_state": {"method": "r²SCAN+rVV10", "program": "dft", "energy_above_hull_meV_per_atom": 41, "magnetic_order": "none"}, "notes_on_the_results": {"notes": ["The free electrons' plasma energy is 4.58 eV (4.7 across c and 4.4 along c). The mean ε₁ first rises through zero at 5.74 eV, but with an ε₂ of 5.0 that is too damped to count as a plasmon. With such a loss a zero counts only if its width is under a fifth of its energy, and this one's width is 2.23 eV. The lowest zero that is sharp, or has little loss, is the plasmon at 19.73 eV.", "The mean ε₂ of the transitions between bands is already over 1 at 0.3 eV, the lowest energy that is looked at, so no onset is given. A clear window, in which it stays under 1 just above the plasmon, is looked for only where the plasmon lies under 5 eV.", "The absorption of a small sphere of it in water has no strong, clear peak between 0.5 and 5 eV, but rises to 69 μm² per μm³ by 5 eV. The sphere's plasmon needs ε₁ near −3.5 and a small ε₂.", "From 3.86 eV to 5.16 eV, ε₁ is negative for one polarisation and positive for another, and that is the widest of several such stretches. But to count as hyperbolic it has to be larger in size than ε₂ in both, and no such range is 0.05 eV wide. Within that stretch it comes nearest at 4.31 eV, where ε is −1.8 + 7.2i across c and 1.6 + 6.4i along c."]}, "run_times": {"this_property": ["r²SCAN+rVV10 single point with independent-particle optics (12 atoms, 243 k-points, 195 bands, k·p interpolation between the k-points): 3.0 min on 4 vCPUs (Intel Xeon)."]}}